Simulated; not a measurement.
{"series": "Exchange of X in SiMe2X2 with NH3, in the gas", "what_changes": "the ligand X", "about": "These values are gathered from the members' own records, and the series may have further members that aren't given here. A pair of members is compared in the methods that have both. The methods disagree on it if two put it in opposite orders, each by more than any stated margin, and it's otherwise too close to tell if one is within that margin. Signs are counted likewise. A percentage is null where the mean size is within the margin. Agreement between methods doesn't show that they're right.", "quantities": [{"quantity": "the reaction's enthalpy at 298 K, in kJ/mol", "methods_and_checks": ["Single points, in Gaussian bases, on PBE0-D3(BJ) structures, with shared vibrational and spin–orbit terms. CCSD(T) is in a triple-zeta basis, with MP2's correction to quadruple zeta. A member may never have been made. The check that follows covers only the members that are marked as within it. On 30 measured exchange enthalpies (nearly all the mean, per ligand, of replacing all of a centre's halides, methyls or hydrides with HF or water), ωB97M-V is off by a mean of 5 kJ/mol (11%), and passes the marks that were set beforehand."], "members": [{"member": "SiH2Me2 (X = H)", "note": "It's within the check.", "ωB97M-V": -43.4, "PBE0-D3(BJ)": -38.0, "r²SCAN-D4": -45.2, "ωB97M(2)": -42.1, "CCSD(T)": -43.6}, {"member": "SiMe2Cl2 (X = Cl)", "note": "It's within the check.", "ωB97M-V": 36.4, "PBE0-D3(BJ)": 39.2, "r²SCAN-D4": 38.6, "ωB97M(2)": 36.1, "CCSD(T)": 34.7}, {"member": "SiMe2(NMe2)2 (X = NMe2, dimethylamido)", "ωB97M-V": 4.2, "PBE0-D3(BJ)": 4.3, "r²SCAN-D4": 3.0, "ωB97M(2)": 4.1, "CCSD(T)": 4.6}, {"member": "SiMe2(OMe)2 (X = OMe, methoxo)", "ωB97M-V": 50.7, "PBE0-D3(BJ)": 47.0, "r²SCAN-D4": 52.4, "ωB97M(2)": 51.3, "CCSD(T)": 52.6}], "agreement": {"margin": 4.0, "all methods": {"on_each_member's_sign": {"agree": 3, "disagree": 0, "too_close_to_tell": 1}, "on_each_pair's_order": {"agree": 6, "disagree": 0}}, "PBE0-D3(BJ) against ωB97M-V": {"on_each_member's_sign": {"agree": 4, "disagree": 0}, "on_each_pair's_order": {"agree": 6, "disagree": 0}, "mean_difference": 1.15, "mean_absolute_difference_as_percent_of_the_mean_size": 8.9, "mean_absolute_difference_in_changes_between_members_as_percent_of_their_mean_size": 9.5}, "r²SCAN-D4 against ωB97M-V": {"on_each_member's_sign": {"agree": 3, "disagree": 0, "too_close_to_tell": 1}, "on_each_pair's_order": {"agree": 6, "disagree": 0}, "mean_difference": 0.225, "mean_absolute_difference_as_percent_of_the_mean_size": 5.1, "mean_absolute_difference_in_changes_between_members_as_percent_of_their_mean_size": 4.7}, "ωB97M(2) against ωB97M-V": {"on_each_member's_sign": {"agree": 4, "disagree": 0}, "on_each_pair's_order": {"agree": 6, "disagree": 0}, "mean_difference": 0.375, "mean_absolute_difference_as_percent_of_the_mean_size": 1.7, "mean_absolute_difference_in_changes_between_members_as_percent_of_their_mean_size": 1.7}, "CCSD(T) against ωB97M-V": {"on_each_member's_sign": {"agree": 4, "disagree": 0}, "on_each_pair's_order": {"agree": 6, "disagree": 0}, "mean_difference": 0.1, "mean_absolute_difference_as_percent_of_the_mean_size": 3.1, "mean_absolute_difference_in_changes_between_members_as_percent_of_their_mean_size": 3.6}}}, {"quantity": "the saddle point's enthalpy over the separate reactants at 298 K, in kJ/mol", "methods_and_checks": ["Single points, in Gaussian bases, on PBE0-D3(BJ) structures, with shared vibrational and spin–orbit terms. CCSD(T) is in a triple-zeta basis, with MP2's correction to quadruple zeta. A member may never have been made. The check that follows covers only the members that are marked as within it. A check on 9 measured activation energies (of β-hydride elimination from alkyls of B, Al and Ga, and of the decay of SiH4, Si2H6 and GeH4) missed its marks, as only 5 gave a saddle in PBE0. With ωB97M-V added for such saddles, 9 of the same cases give one, and ωB97M-V is off by a mean of 10 kJ/mol (6.3%), and most on Si2H6, whose saddle lies under its products. Its changes between like molecules are 83% off, and too few are clear for a verdict. Any complex of the two reactants isn't calculated here. Where a Lewis acid meets a base such as NH3 or H2O, the barrier from their complex can be higher by 100 kJ/mol or more."], "members": [{"member": "SiH2Me2 (X = H)", "ωB97M-V": 166.3, "PBE0-D3(BJ)": 152.6, "r²SCAN-D4": 152.3, "ωB97M(2)": 173.4, "CCSD(T)": 175.5}, {"member": "SiMe2Cl2 (X = Cl)", "ωB97M-V": 40.8, "PBE0-D3(BJ)": 35.2, "r²SCAN-D4": 37.6, "ωB97M(2)": 44.7, "CCSD(T)": 47.6}, {"member": "SiMe2(NMe2)2 (X = NMe2, dimethylamido)", "ωB97M-V": 136.1, "PBE0-D3(BJ)": 126.1, "r²SCAN-D4": 123.3, "ωB97M(2)": 137.2, "CCSD(T)": 135.2}, {"member": "SiMe2(OMe)2 (X = OMe, methoxo)", "ωB97M-V": 128.8, "PBE0-D3(BJ)": 117.0, "r²SCAN-D4": 119.1, "ωB97M(2)": 132.9, "CCSD(T)": 135.3}], "agreement": {"margin": 4.0, "all methods": {"on_each_member's_sign": {"agree": 4, "disagree": 0}, "on_each_pair's_order": {"agree": 5, "disagree": 0, "too_close_to_tell": 1}}, "PBE0-D3(BJ) against ωB97M-V": {"on_each_member's_sign": {"agree": 4, "disagree": 0}, "on_each_pair's_order": {"agree": 6, "disagree": 0}, "mean_difference": -10.3, "mean_absolute_difference_as_percent_of_the_mean_size": 8.7, "mean_absolute_difference_in_changes_between_members_as_percent_of_their_mean_size": 6.8}, "r²SCAN-D4 against ωB97M-V": {"on_each_member's_sign": {"agree": 4, "disagree": 0}, "on_each_pair's_order": {"agree": 6, "disagree": 0}, "mean_difference": -9.93, "mean_absolute_difference_as_percent_of_the_mean_size": 8.4, "mean_absolute_difference_in_changes_between_members_as_percent_of_their_mean_size": 9.2}, "ωB97M(2) against ωB97M-V": {"on_each_member's_sign": {"agree": 4, "disagree": 0}, "on_each_pair's_order": {"agree": 6, "disagree": 0}, "mean_difference": 4.05, "mean_absolute_difference_as_percent_of_the_mean_size": 3.4, "mean_absolute_difference_in_changes_between_members_as_percent_of_their_mean_size": 4.7}, "CCSD(T) against ωB97M-V": {"on_each_member's_sign": {"agree": 4, "disagree": 0}, "on_each_pair's_order": {"agree": 5, "disagree": 0, "too_close_to_tell": 1}, "mean_difference": 5.4, "mean_absolute_difference_as_percent_of_the_mean_size": 5.0, "mean_absolute_difference_in_changes_between_members_as_percent_of_their_mean_size": 8.0}}}]}